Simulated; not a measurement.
{"formula": "Cu5Se2S2", "space_group": "Cm", "property": "plasma frequency and Fermi velocity", "method": {"name": "r²SCAN", "program": "The DFT code and BoltzTraP2 26.3.1", "known_error": "In our tests on 28 metals, its plasma frequencies missed the measured ones by 13% in the median and were mostly too high, most of all in the magnets Fe and FeSn, at 1.7 and 2.6 times the measured."}, "notes": ["BoltzTraP2 interpolated the bands from 1505 irreducible k-points. The sums over the Fermi surface are at 300 K, without spin–orbit coupling. The plasma frequency is Drude's, unscreened. All electrons are taken to have one mean free path λ, which isn't calculated. Correlations that make electrons heavier are left out."], "caution": "The crystal's structure or ground state is in some doubt; see the notes after the results.", "structure": {"cell": {"a": 8.151, "b": 17.369, "c": 5.881, "beta": 133.13}, "sites": [["Cu", "2a", 0, 0, 0], ["Cu", "2a", 0.208, 0, 0.7762], ["Cu", "4b", 0.1027, 0.1968, 1.0379], ["Cu", "4b", 0.1226, 0.1835, 0.5138], ["Cu", "4b", 0.2445, 0.3805, 0.2983], ["Cu", "4b", 0.4403, 0.1217, 0.5416], ["Se", "4b", 0.3412, 0.3819, 0.9925], ["Se", "4b", 0.3572, 0.1223, 1.0297], ["S", "2a", 0.3148, 0, 0.5063], ["S", "2a", 0.8454, 0, 0.5137], ["S", "4b", 0.3732, 0.2547, 0.5304]], "relaxed_in": "r²SCAN", "starting_structure": "a calculated one from the Alexandria database"}, "values": {"plasma_frequency_eV": 1.68, "rms_fermi_velocity_1e5_m_per_s": 1.71, "resistivity_times_mean_free_path_1e-16_ohm_m2": 32.7, "lowest_plasma_frequency_eV": 1.47, "highest_plasma_frequency_eV": 1.79, "resistivity_times_mean_free_path_along_best_axis_1e-16_ohm_m2": 28.9, "resistivity_times_mean_free_path_along_worst_axis_1e-16_ohm_m2": 40.6}, "ground_state": {"method": "r²SCAN", "program": "dft", "energy_above_hull_meV_per_atom": 85, "magnetic_order": "none"}, "notes_on_the_results": {"notes": ["The plasma frequency is 1.79 eV along b, 1.77 at 13° from c and 1.47 at 13° from the normal to the bc plane, with a root mean square of 1.68. On their own k-mesh, these sums have 0.62 states per eV and atom at the Fermi level.", "The resistivity times λ is 28.9 × 10⁻¹⁶ Ω m² at 11° from c, 30.7 along b and 40.6 at 11° from the normal to the bc plane, with a harmonic mean of 32.7.", "The remaining notes are on the crystal's structure and ground state.", "The crystal's relaxation moved far from the starting structure."]}, "run_times": {"this_property": ["r²SCAN single point with band energies, 9 runs (18 atoms, 147 k-points): from 21 s (bands at 77 k-points) to 73 s (bands at 501 k-points) on 16 vCPUs (AMD EPYC), summing to 8.3 min.", "BoltzTraP2, band interpolation and Boltzmann transport, 4 runs (18 atoms, 8 bands): from 3 s (77 irreducible k-points) to 10 s (1,505 irreducible k-points) on 4 vCPUs, summing to 26 s.", "Together these used 2.2 vCPU-hours."]}}